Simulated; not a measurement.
{"formula": "C22H12N6NiS4", "space_group": "P-1", "property": "band gap and magnetic moments under pressure", "method": {"name": "r²SCAN+rVV10, from cells of slightly less and more volume with the shape and atoms relaxed, at 0 K", "program": "dft", "known_error": "In our tests of r²SCAN on nine mostly stiff crystals without moments, the gap's dE/d ln V was on average 1.0 eV from the measured one and its dE/dP 7 meV per GPa, though a soft crystal's error per GPa can be many times that, and those tests say nothing of a magnet's slopes."}, "notes": ["Its molecules, chains or layers are only weakly bound to one another, so the modulus, and any slope per GPa, is rough.", "The remaining notes are on the crystal's structure and ground state.", "r²SCAN+rVV10 can choose the wrong magnetic order, or give one to a crystal that really has none."], "caution": "Some of these results are doubtful; see the notes after them.", "structure": {"cell": {"a": 7.261, "b": 8.066, "c": 10.028, "alpha": 71.97, "beta": 81.95, "gamma": 71.64}, "sites": [["Ni", "1a", 0, 0, 0], ["C", "2i", 0.0076, 0.7162, 0.4366], ["C", "2i", 0.1789, 0.2282, 0.6147], ["C", "2i", 0.1947, 0.2945, 0.7249], ["C", "2i", 0.3007, 0.4025, 0.1492], ["C", "2i", 0.3032, 0.7612, 0.8383], ["C", "2i", 0.3146, 0.0368, 0.4542], ["C", "2i", 0.3403, 0.1136, 0.5574], ["C", "2i", 0.4001, 0.4181, 0.2501], ["C", "2i", 0.4003, 0.6635, 0.7437], ["C", "2i", 0.4097, 0.7762, 0.9389], ["C", "2i", 0.4696, 0.9269, 0.3983], ["N", "2i", 0.1623, 0.6659, 0.4794], ["N", "2i", 0.2039, 0.3484, 0.8179], ["N", "2i", 0.3965, 0.3078, 0.0587], ["H", "2i", 0.1462, 0.4637, 0.1359], ["H", "2i", 0.1698, 0.0642, 0.4202], ["H", "2i", 0.32, 0.3059, -0.0202], ["H", "2i", 0.3232, 0.4945, 0.3226], ["H", "2i", 0.3202, 0.6518, 0.6653], ["H", "2i", 0.4463, 0.867, 0.3213], ["S", "2i", 0.0554, 0.864, 0.8396], ["S", "2i", 0.2976, 0.8927, 0.0584]], "relaxed_in": "r²SCAN+rVV10", "starting_structure": "a measured one from the Crystallography Open Database"}, "values": {"gap_slope_with_pressure_meV_per_GPa": 1.2, "gap_slope_with_log_volume_eV": -0.02, "least_direct_gap_slope_with_log_volume_eV": -0.22, "log_moment_slope_with_log_volume": null, "hydrostatic_bulk_modulus_GPa": 13.5}, "ground_state": {"method": "r²SCAN+rVV10", "program": "dft", "energy_above_hull_meV_per_atom": 278, "band_gap_eV": 0.12, "magnetic_order": "antiferromagnetic"}, "notes_on_the_results": {"notes": ["With 1% less and more volume (steps of 0.01 in ln V), and the shape and atoms relaxed, in the same magnetic order, the pressure changes by +0.14 and −0.13 GPa, which is a bulk modulus of 13.5 GPa. Each 1% of volume changes a by 0.32%, b by 0.29% and c by 0.23%, and the angles too.", "The r²SCAN+rVV10 gap changes by 0 meV when squeezed and by 0 meV when stretched, so dE/d ln V is −0.02 eV and dE/dP is 1.2 meV per GPa.", "The least direct gap changes by +2 meV when squeezed and by −2 meV when stretched, so its dE/d ln V is −0.22 eV and its dE/dP is 16.5 meV per GPa.", "The moments are too weak for a slope, at 0.043 μB per atom. From the squeezed cell to the stretched one, the integral of the spin density's size is 0.042, 0.043 and 0.043 μB per atom.", "A slope of under 1 eV in the volume is within the method's error, so even its sign is unsure.", "The remaining notes are on the crystal's structure and ground state.", "Calculated moments can open a gap as narrow as this crystal's in one that is really a metal, as r²SCAN's do in TaSe₂, though a real gap may also be wider."]}, "run_times": {"this_property": ["r²SCAN+rVV10 relaxation in a fixed cell, 11 runs (90 atoms, 48 k-points, spin-polarised): from 2.7 min (2 steps) to 9.6 min (8 steps) on 16 vCPUs (Intel Xeon), summing to 66 min.", "r²SCAN+rVV10 single point with band energies, 3 runs (90 atoms, 48 k-points, bands at 109 k-points, spin-polarised): 5.1 to 5.3 min each on 16 vCPUs (Intel Xeon), summing to 16 min.", "Together these used 22 vCPU-hours."]}}